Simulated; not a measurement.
{"formula": "Mg3SbN", "space_group": "Pm-3m", "property": "lattice thermal conductivity", "of": {"temperature_K": 300}, "method": {"name": "the phonons' Boltzmann equation with three-phonon, four-phonon and isotope scattering, and wave-like tunnelling between branches, on forces from r²SCAN", "program": "The DFT code, phono3py 4.13 and FourPhonon 1.3, with our own scripts for the force constants", "known_error": "In our test of r²SCAN near 300 K on 44 crystals that are bonded in three dimensions, it lay typically 13% above single crystals' measured values and 50% above polycrystals', and one in ten was off by a factor of 2."}, "notes": ["The crystal is taken as perfectly ordered, and any mixing of its elements on one kind of site, as in a solid solution, would usually lower the conductivity, and greatly if their masses differ widely.", "The conductivity is a mean over directions, for the perfect lattice as it is at 0 K, whether or not that survives to this temperature.", "The force constants were fitted to the forces in 74 randomly displaced supercells, with Born charges found by perturbation theory with r²SCAN.", "The strongest bonds set the cubic forces' share, which says little of a loosely held atom.", "The carriers' medians are weighted by the heat that each mode carries, and that of the free path needn't be the product of the other two. These medians follow whichever modes still carry the heat, so more scattering can raise them.", "Branches are counted from the lowest at each wavevector.", "The phonons' mesh has 2,197 wavevectors, and a listed mode's share of the heat is that of all its equivalent wavevectors together. The modes nearest Γ also stand for the longer waves that the mesh misses, so their shares, and those of the lowest frequencies, depend on the mesh.", "Tunnelling between branches is in the conductivity, and is left out of the shares of the heat and of the medians.", "The grains' walls are taken to scatter every phonon.", "Wavevectors q are in the reciprocal axes of the conventional cell.", "The values leave out spin–orbit coupling.", "The remaining notes are on the crystal's structure and ground state.", "The gap in r²SCAN is typically 20 to 30% too narrow, by our tests.", "With spin–orbit coupling a gap in r²SCAN is usually too narrow, so it needn't be nearer the real one than the gap without."], "structure": {"cell": {"a": 4.344}, "sites": [["Mg", "3c", 0, 0.5, 0.5], ["Sb", "1a", 0, 0, 0], ["N", "1b", 0.5, 0.5, 0.5]], "relaxed_in": "r²SCAN", "starting_structure": "a calculated one from the Materials Project"}, "values": {"conductivity_W_per_m_K": 8.7, "isotopically_pure_conductivity_W_per_m_K": 9.0, "conductivity_in_100_nm_grains_W_per_m_K": 6.2, "frequency_below_which_heat_is_carried_in_100_nm_grains_cm-1": {"50%": 118, "90%": 295}, "percent_of_heat_by_the_lowest_three_branches_in_100_nm_grains": 52, "lattice_thermal_diffusivity_mm2_per_s": 4.0, "isochoric_heat_capacity_MJ_per_m3_K": 2.19, "heat_carriers": {"median_free_path_nm": 22, "median_speed_km_per_s": 3.2, "median_lifetime_ps": 7.3, "percent_of_heat_capacity_that_carries_half_the_heat": 2.0}, "frequency_below_which_heat_is_carried_cm-1": {"50%": 86, "90%": 270}, "percent_of_heat_by_frequency_cm-1": {"0 to 50": 23, "50 to 100": 34, "100 to 150": 12, "150 to 200": 12, "200 to 250": 7, "250 to 300": 5, "300 to 350": 2, "over 350": 5}, "percent_of_heat_by_branch": {"1": 20, "2": 23, "3": 23, "4": 3, "5": 5, "6": 6, "7 to 15": 20}, "modes_that_carry_the_most_heat": [{"branch": 3, "at": "q = (1/13, 1/13, 0)", "equivalent_wavevectors": 12, "frequency_cm-1": 53, "speed_km_per_s": 6.0, "lifetime_ps": 29, "percent_of_heat": 5.3}, {"branch": 3, "at": "q = (1/13, 0, 0)", "equivalent_wavevectors": 6, "frequency_cm-1": 36, "speed_km_per_s": 5.9, "lifetime_ps": 43, "percent_of_heat": 4.4}, {"branch": 1, "at": "q = (1/13, 0, 0)", "equivalent_wavevectors": 6, "frequency_cm-1": 25, "speed_km_per_s": 4.2, "lifetime_ps": 75, "percent_of_heat": 3.9}, {"branch": 2, "at": "q = (1/13, 0, 0)", "equivalent_wavevectors": 6, "frequency_cm-1": 25, "speed_km_per_s": 4.2, "lifetime_ps": 75, "percent_of_heat": 3.9}, {"branch": 2, "at": "q = (1/13, 1/13, 0)", "equivalent_wavevectors": 12, "frequency_cm-1": 35, "speed_km_per_s": 3.9, "lifetime_ps": 44, "percent_of_heat": 3.5}, {"branch": 3, "at": "q = (2/13, 1/13, 0)", "equivalent_wavevectors": 24, "frequency_cm-1": 79, "speed_km_per_s": 5.0, "lifetime_ps": 14, "percent_of_heat": 2.9}, {"branch": 3, "at": "q = (1/13, 1/13, 1/13)", "equivalent_wavevectors": 8, "frequency_cm-1": 65, "speed_km_per_s": 5.6, "lifetime_ps": 23, "percent_of_heat": 2.2}, {"branch": 1, "at": "q = (1/13, 1/13, 0)", "equivalent_wavevectors": 12, "frequency_cm-1": 29, "speed_km_per_s": 3.4, "lifetime_ps": 36, "percent_of_heat": 2.1}], "heat_capacity_weighted_anharmonic_linewidth_percent_of_frequency": 1.4, "cubic_forces_at_classical_thermal_displacements_percent_of_harmonic": 14, "four_phonon_percent_of_heat_carrying_phonons_scattering": 10, "tunnelling_percent_of_conductivity": 3}, "ground_state": {"method": "r²SCAN", "program": "dft", "energy_above_hull_meV_per_atom": 0, "magnetic_order": "none"}, "notes_on_the_results": {"notes": ["The conductivity would be 12% higher without four-phonon scattering, and unchanged in the relaxation-time approximation.", "Our own correction for the longest sound waves, which phono3py's mesh samples poorly, gives 10% of the conductivity.", "Tunnelling isn't calculated again for the mean values without four-phonon scattering, with one isotope of each element and in grains, but is held at 0.30 W/(m K).", "By the fitted force constants, the lowest optical mode at Γ is 155 cm⁻¹, with 54% of its kinetic energy on Mg and 41% on Sb; and the lowest mode of the waves that double the cell, at M, is 97 cm⁻¹, with 100% of its kinetic energy on Sb.", "A separate calculation of its harmonic spectrum, by frozen waves, found no imaginary mode at its own wavevectors."]}, "run_times": {"this_property": ["Drawing of randomly displaced supercells: 1 s on 4 vCPUs (AMD EPYC).", "r²SCAN single point, 74 runs: from 10 s (20 atoms, 16 k-points) to 34 s (30 atoms, 18 k-points) on 4 vCPUs (AMD EPYC), summing to 25 min.", "r²SCAN single point, 4 runs (30 atoms): from 11 s (36 k-points) to 17 s (3×3×3 k-mesh) on 16 vCPUs (AMD EPYC), summing to 56 s.", "r²SCAN DFPT permittivity and Born charges with their ground state (5 atoms, 256 k-points, 864-point k-mesh for the density and further k-points of its own for the field's response): 38 s on 4 vCPUs (AMD EPYC).", "phono3py and FourPhonon, phonon Boltzmann transport with three-phonon scattering and randomly sampled four-phonon processes, after a fit of force constants to given forces (5 atoms, 2,197 three-phonon q-points): 65 s on 16 vCPUs (Intel Xeon).", "Together these used 2.2 vCPU-hours."]}}